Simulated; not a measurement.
{"material": "amorphous Si₃₅Hf₃₄La₃₁ oxynitride with 29% N", "nominal_atomic_percent": {"Hf": 13.02, "La": 11.87, "N": 17.89, "O": 43.81, "Si": 13.4}, "how_its_cells_were_made": "The learned potential PET-MAD-S 1.6 cooled 6 melts of about 100 atoms (starting temperature 4100 to 4500 K) at 91 to 99 K/ps, with its pressure corrected to DFT's, to 45% of their starting temperature, and then to 300 K in a few ps. VASP, in r²SCAN+rVV10 without spin, then relaxed each glass's atoms and volume at 0 K. Springs kept the hot anions from pairing. So fast a quench leaves more disorder than a real glass has, and the composition may really crystallise or unmix.", "cell": "Number 6 of 6. One cell's values scatter about the glass's.", "atoms_in_the_cell": {"Hf": 13, "La": 11, "N": 17, "O": 43, "Si": 13}, "structure": {"method": "A learned potential's quench, last relaxed in r²SCAN+rVV10 by our DFT code.", "cubic_cell_side_angstrom": 11.063, "positions_angstrom": {"Hf": [[7.47, 4.31, 4.4], [3.9, 10.28, 3.19], [9.63, 6.36, 3.03], [4.02, 3.08, 2.95], [8.44, 4.06, 10.95], [10.27, 0.07, 7.23], [1.93, 5.21, 4.1], [3.19, 1.08, 0.22], [0.75, 4.18, 1.02], [10.44, 2.94, 3.71], [7.89, 1.3, 5.71], [4.68, 3.31, 5.96], [10.43, 3.24, 8.38]], "La": [[1.49, 6.26, 8.12], [10.31, 1.02, 0.1], [5.17, 0.5, 8.36], [8.48, 7.33, 6.3], [5.43, 7.66, 9.47], [2.57, 7.17, 1.29], [1.06, 8.45, 5.03], [6.09, 7.29, 2.5], [6.4, 1.06, 1.31], [8.79, 9.83, 3.48], [1.8, 1.65, 6.14]], "N": [[8.44, 8.0, 2.07], [9.11, 1.89, 7.25], [9.64, 10.2, 9.01], [9.26, 5.31, 5.02], [0.91, 6.0, 5.71], [5.68, 3.19, 4.19], [9.06, 10.75, 5.63], [0.96, 5.92, 10.79], [3.93, 1.11, 2.31], [4.29, 9.55, 5.2], [8.5, 2.51, 4.14], [9.76, 7.91, 10.53], [7.46, 0.95, 9.33], [3.8, 9.53, 8.15], [0.14, 4.81, 3.06], [3.0, 3.45, 4.73], [8.42, 3.66, 9.01]], "O": [[7.71, 5.42, 2.81], [10.45, 10.83, 2.24], [6.34, 11.01, 6.12], [10.42, 5.07, 7.56], [10.25, 7.85, 7.75], [8.15, 10.08, 0.12], [0.05, 7.36, 1.79], [3.7, 2.09, 9.44], [3.22, 8.0, 10.15], [6.58, 4.85, 10.69], [1.42, 0.73, 1.24], [4.72, 6.07, 0.94], [1.82, 3.9, 8.48], [4.92, 6.35, 4.38], [1.85, 10.15, 3.28], [2.4, 10.64, 10.23], [4.26, 8.86, 1.95], [3.96, 4.66, 9.98], [10.54, 3.34, 10.42], [6.11, 10.53, 3.48], [9.65, 5.5, 0.84], [6.54, 2.47, 7.21], [5.0, 0.29, 10.89], [0.73, 1.38, 3.88], [0.87, 10.52, 6.32], [5.22, 7.6, 6.87], [5.0, 3.3, 1.04], [0.41, 1.49, 8.21], [6.92, 9.39, 8.83], [2.6, 4.52, 2.12], [2.13, 2.98, 11.04], [9.85, 7.9, 4.42], [2.62, 7.78, 6.62], [4.3, 5.15, 6.78], [3.95, 1.65, 6.69], [6.76, 5.57, 6.04], [1.02, 8.78, 9.12], [6.92, 7.76, 0.02], [0.05, 3.38, 5.71], [6.98, 8.6, 4.9], [2.3, 7.08, 3.56], [10.71, 2.61, 1.76], [8.22, 2.33, 0.73]], "Si": [[5.23, 6.2, 5.94], [5.97, 9.88, 5.03], [5.08, 4.68, 0.17], [2.87, 3.46, 9.63], [7.98, 10.43, 9.49], [0.87, 0.27, 2.69], [8.35, 8.4, 0.45], [10.67, 4.98, 5.92], [10.69, 6.73, 0.34], [10.41, 8.68, 9.13], [7.79, 2.29, 8.31], [3.93, 8.72, 6.67], [2.6, 9.31, 9.36]]}}, "density": {"method": "The volume that VASP's r²SCAN+rVV10 gave after the learned potential's quench.", "known_error": "It was 4% from the measured density (root mean square) in 45 oxide glasses and dense films.", "g_per_cm3": 6.3}, "thermal_conductivity": {"method": "Calculated by the harmonic theory of Allen and Feldman, in r²SCAN+rVV10 without spin, by our plane-wave PAW DFT code. That relaxed the cell's atoms again at its volume, to 0.003 eV/Å, and found its force constants by perturbation theory, at 500 eV and Γ. They were interpolated to 4×4×4 wavevectors, with the long-ranged forces of the Born charges. A mode's diffusivity sums its couplings to the others by the heat flux, and we gave that sum's delta function a Gaussian's standard deviation of 1.2 meV, which is four spacings of the lower half of the modes. The modes have Bose–Einstein statistics, and the structure is frozen at every temperature. Anharmonicity, the long free paths of sound waves, any electrons' heat and a film's interfaces are left out.", "known_error": "It usually reads low, and it failed its check on films. For about 55 bulk oxide glasses at room temperature, it gave a median 0.8 of the measured value, and 0.65 to 1.1 for eight in ten. About a quarter of those were measured as diffusivities, which we multiplied by our own heat capacities. For 19 oxide and nitride films the median was 0.8 too, but that range was 0.5 to 1.6, and it predicted the changes between one laboratory's films no better than assuming none. In–Zn and In–Ga–Zn oxides read 0.45 to 0.75, and no oxide of Hf or Zr could be checked. Other temperatures are nearly unchecked, and the cold values can be much lower still, as Si₃N₄'s was at 100 K.", "at_300_k_w_per_m_k": 0.618, "along_x_y_and_z_at_300_k_w_per_m_k": [0.669, 0.61, 0.576], "by_temperature_w_per_m_k": {"100 K": 0.34, "150 K": 0.443, "200 K": 0.519, "250 K": 0.576, "300 K": 0.618, "400 K": 0.674, "500 K": 0.707, "600 K": 0.728}}, "dielectric_response": {"method": "Perturbation theory in r²SCAN+rVV10 by our DFT code, on a shifted 2×2×2 mesh, with the ions' part from the harmonic modes at Γ. One soft mode can dominate that part in a cell.", "known_error": "These weren't themselves checked against measurements. In 356 oxide cells both constants were a median 2% above those of a method in VASP, whose static constant erred by about 25% against measured oxides. That one was 1.6 to 1.8 times too high for five of nine films with much La or Zr, and only 0.4 to 0.6 of the four highest measured constants, those of Nb₂O₅, SrTa₂O₆, LaLuO₃ and a bismuth borate.", "electronic_dielectric_constant": 4.15, "static_dielectric_constant": 15.1, "mean_born_charges_e": {"Hf": 4.29, "La": 4.2, "N": -2.77, "O": -2.27, "Si": 3.3}}, "run_times": ["r²SCAN+rVV10 relaxation, perturbation theory with a field and Allen–Feldman sums in our DFT code (97 atoms): 658 s on 16 vCPUs (AMD EPYC)."]}